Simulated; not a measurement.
{"formula": "BaCaVO(PO4)2", "space_group": "P2_1/c", "property": "surface energy and band edges", "of": {"face": "(1 0 0)", "termination": "half a plane of O, with half a plane of O at 0.25 Å and O at 0.49 Å beneath it as cut"}, "method": {"name": "r²SCAN+U (U = 1 eV on V) on a slab, with HSE06 for the band edges that are marked so", "program": "dft", "known_error": "Magnets with a gap are untested, and on ten faces of other crystals ionisation energies were on average 0.8 eV too low in r²SCAN and 0.4 eV off in HSE06, and up to 1.7 and 1.1 too low. No slab in those tests had a U."}, "notes": ["The slab was started in the crystal's magnetic order, and no other was tried at the face.", "The moments are sizes, for each element's outermost atoms, however deep those lie. Each is within a sphere whose radius is about 0.4 of its atom's shortest bond, so a change in that bond at the face changes the value by that alone.", "The cut isn't flat, but goes round some atoms.", "The cut breaks 7.8 Ca–O (2.31 to 2.42 Å), 3.9 Ba–O (2.85 Å) and 3.9 V–O (2.01 Å) bonds per nm², for the two new faces together.", "The slab is bare and stoichiometric. A learned potential (PET-OMat) chose its cut and starting positions, from which r²SCAN+U relaxed it, with its middle held. A reconstruction may have been missed.", "The remaining notes are on the crystal's structure and ground state.", "r²SCAN+U can choose the wrong magnetic order, or give one to a crystal that really has none.", "A U can give moments to a compound with one d electron that really has none, as it does the metal SrVO₃, and VO₂, whose ions really pair."], "caution": "Some of these results are doubtful; see the notes after them.", "values": {"surface_energy_J_per_m2": 0.86, "ionisation_energy_eV": 7.05, "electron_affinity_eV": 4.75, "ionisation_energy_hse06_eV": 8.15, "electron_affinity_hse06_eV": 4.15, "gap_at_face_eV": 2.3, "tensile_surface_stress_averaged_over_directions_N_per_m": 0.7, "outer_atoms_move_out_from_slab_middle_A": {"O": -0.32}, "moment_within_spheres_of_topmost_atoms_μB": {"V": 0.73}, "their_moment_within_spheres_in_the_crystal_μB": {"V": 0.72}}, "structure": {"cell": {"a": 7.307, "b": 7.053, "c": 14.474, "beta": 101.62}, "sites": [["Ba", "4e", 0.1211, 0.2347, 0.0718], ["Ca", "4e", 0.3114, 0.0193, 0.8395], ["V", "4e", 0.3456, 0.5155, 0.8323], ["P", "4e", 0.038, 0.7235, 0.1994], ["P", "4e", 0.3779, 0.7241, 0.9989], ["O", "4e", 0.0033, 0.6179, 0.6268], ["O", "4e", 0.1359, 0.5482, 0.1744], ["O", "4e", 0.1522, 0.7141, 0.7979], ["O", "4e", 0.1615, 0.1793, 0.2806], ["O", "4e", 0.2387, 0.5599, 0.9753], ["O", "4e", 0.2837, 0.5827, 0.4956], ["O", "4e", 0.4536, 0.5301, 0.7457], ["O", "4e", 0.4785, 0.201, 0.4076], ["O", "4e", 0.4868, 0.7208, 0.915]], "relaxed_in": "r²SCAN+U (U = 1 eV on V)", "starting_structure": "a measured one from the Crystallography Open Database", "slab": {"atoms": 168, "thickness_A": 21.5, "surface_cell": {"a": 7.05, "b": 14.47, "gamma": 90.0}}}, "ground_state": {"method": "r²SCAN+U", "program": "dft", "energy_above_hull_meV_per_atom": 0, "magnetic_order": "ferromagnetic", "kind_of_order_is_decided_in_this_method": false}, "notes_on_the_results": {"notes": ["Relaxing moves O atoms by up to 2.5 Å, so the values are of a face that has rearranged, and may no longer end as it was cut.", "In HSE06 the crystal and the slab may have their open shells in different states, so its band edges are less sure.", "In the slab's middle, the orbitals that have a U started from the crystal's own filling. Near its faces they went on from a thinner slab's, which had started from that too. The free atoms were slightly shaken. Some or all of the outer V ions ended in another filling than the crystal's. The outer ions' other fillings weren't searched, and one may lie lower.", "The remaining notes are on the crystal's structure and ground state.", "The magnetic order is undecided, since the lowest states are too close to rank with confidence."]}, "run_times": {"this_property": ["The learned potential PET-OMat, first guess at the structure, which DFT may not use (56 atoms): 20 s on 4 vCPUs (AMD EPYC).", "The learned potential PET-OMat, screening and relaxations of candidate slabs, 5 runs: from 13 s (at most 96 atoms) to 36 min (at most 200 atoms, 12 faces) on 16 vCPUs (AMD EPYC), summing to 47 min.", "r²SCAN+U relaxation in a fixed cell, 9 runs (spin-polarised): from 77 s (56 atoms, 18 k-points, 7 steps) to 7.9 min (168 atoms, 6 k-points, cell with vacuum, 8 steps) on 16 vCPUs (AMD EPYC), summing to 35 min.", "r²SCAN+U single point, 11 runs (spin-polarised): from 20 s (56 atoms, 18 k-points) to 4.8 min (168 atoms, 6 k-points, cell with vacuum) on 16 vCPUs (AMD EPYC), summing to 21 min.", "r²SCAN+U single point with band energies, 4 runs (spin-polarised): from 24 s (56 atoms, 12 k-points, bands at 1 k-point) to 14 min (168 atoms, 6 k-points, bands at 17 k-points, cell with vacuum) on 16 vCPUs (AMD EPYC), summing to 33 min.", "HSE06 single point with band energies (56 atoms, 12 k-points, bands at 2 k-points, spin-polarised): 77 s on 32 vCPUs (AMD EPYC).", "HSE06 single point, 2 runs (112 atoms, 2 k-points, spin-polarised, cell with vacuum): 54 to 77 min each on 32 vCPUs (AMD EPYC).", "Together these used 106 vCPU-hours.", "These runs were for 3 cuts of its faces together."]}}